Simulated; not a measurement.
{"material": "amorphous SiO₂/largely crystalline HfO₂ with an oxide layer of 75% Mo and 25% Te", "family": "dipole layers between amorphous silica and largely crystalline hafnia", "design": {"dopant": "Te", "codopant": "Mo", "share": 75}, "added_cations_1e14_per_cm2": {"Mo": 5.44, "Te": 1.81}, "method": "Learned potentials made this structure. NEP89 quenched the two films, and PET-MAD relaxed them, and then, with every mass set to 25 u, melted the middle of the stack at 5000 K, held it at 3200 K for 4.5 ps, cooled it to 1400 K in 9 ps and then to 100 K, and relaxed it. r²SCAN at 500 eV (PAW, Γ point, dipole correction) then relaxed it for up to 12 steps, towards 0.12 eV/Å. Atoms tagged 0 stayed where the potentials put them, and those tagged 2 moved as one body. The undoped stacks' and crystalline oxides' values were calculated beforehand in the DFT code, with the same PAW files. A threshold shift is the vacuum step of a blank, which is the same stack with a layer of HfO₂, less this stack's.", "check_against_measurements": "This method missed its check: for six elements, differences between mean shifts were 0.32 V off, where 0.25 was allowed and predicting no change gives 0.44. That supports a large change's direction, and not its size. The other quantities are unchecked. No measured shift was compared for Mo. No measured shift was compared for Te.", "limits": "There is no silicon channel, gate metal or fixed charge, and the layer was put at the interface by hand. The potentials have no explicit long-range electrostatics. PET-MAD's energies favour large dipoles more than r²SCAN's do, so it probably exaggerates differences between layers. The slab's free faces can set its gap. The melt's height is fixed by an assumed volume for each oxide, which the added thickness mostly repeats.", "note": "This is one small glass. Its step scatters from glass to glass by 0.6 to 1.2 V, depending on the layer, so only the mean of many is a prediction. A state's shares are as the DFT code divides it among the atoms, and another division would give other shares.", "zero_of_the_shifts": "The blank only adds HfO₂ to HfO₂, which should shift nothing, yet its vacuum step lies 0.26 ± 0.05 V from that of the stack with no layer, for an unknown cause. So the zero of these shifts is unsure by about that much, and those from the blank were mostly more negative than the measured ones.", "threshold_shift_of_all_cells_V": {"mean": -0.479, "standard_error": 0.072, "cells": 123, "mean_from_the_stack_with_no_layer": -0.195}, "r2SCAN": {"vacuum_step_hafnia_less_silica_eV": -2.071, "slab_gap_eV": 1.314, "highest_filled_state_shares": {"Si": 0.0, "O": 0.87, "Hf": 0.0, "Mo": 0.02, "Te": 0.11}, "lowest_empty_state_shares": {"Si": 0.0, "O": 0.38, "Hf": 0.04, "Mo": 0.58, "Te": 0.0}, "threshold_shift_V": 0.824, "largest_force_left_eV_per_angstrom": 0.061, "dopants": {"Mo": {"effective_coordination_number": 4.37, "oxygen_bond_angstrom": 1.811, "share_of_its_oxygens_on_Si": 0.0, "share_of_its_oxygens_on_Hf": 0.65}, "Te": {"effective_coordination_number": 2.89, "oxygen_bond_angstrom": 1.883, "share_of_its_oxygens_on_Si": 0.2, "share_of_its_oxygens_on_Hf": 0.4}}, "Si_O_Si_bridges": 47, "oxygens_on_one_Si": 2, "O_O_bonds": 0}, "structure_from_the_learned_potentials": {"cell_angstrom": [10.5, 10.5, 31.0], "elements": "Si O O O O O O Si O Si O O Si O Si Si O O O O O O O Si O Si Si Si O Si O O Si O Si O O O Si Si O O O O O O Si Si O O O O O O Si Si O O O O O Si Si O O O O Si O Si O Si Hf O O Hf O O Hf Hf Hf O O Hf O O Hf O O O O O O Hf Hf O O Hf O O O O O O O O Hf O O Hf O O Hf Hf O O Hf O O O O O O Hf O Hf O O O Hf O O O Hf Hf Hf Hf O O O O O Hf Hf O Mo O Mo O O Mo O O O O O Mo O O O Te O O O O O Mo Te O O O O O Mo", "tags": "111010101010111010011001010101100011111010010110000111001101001101000001211112221112221121212212111211121112221221221211222121111212212121212222111111111111111111111111111111", "positions_angstrom": [[7.225, 4.01, 12.073], [2.359, 10.382, 11.496], [5.937, 7.734, 13.117], [4.388, 4.452, 6.309], [2.473, 7.69, 11.752], [7.135, 4.186, 6.242], [2.393, 2.52, 12.023], [8.097, 5.47, 6.618], [6.787, 2.489, 12.349], [2.338, 1.19, 6.054], [6.406, 1.253, 10.06], [5.652, 2.505, 7.687], [5.602, 7.342, 9.847], [7.029, 6.579, 10.053], [9.876, 5.125, 12.787], [0.326, 8.301, 8.679], [8.174, 8.329, 11.979], [5.387, 7.601, 8.287], [7.51, 8.94, 7.22], [6.724, 10.358, 12.427], [4.168, 3.442, 18.228], [2.685, 3.723, 8.022], [7.8, 0.941, 7.811], [1.51, 3.63, 11.226], [9.202, 10.196, 5.665], [6.149, 1.173, 11.676], [0.176, 9.542, 5.996], [3.212, 6.282, 11.525], [9.549, 5.746, 5.917], [3.154, 1.274, 11.322], [9.833, 6.349, 11.709], [5.148, 8.707, 6.025], [6.307, 1.23, 8.458], [0.181, 9.492, 7.611], [1.687, 8.96, 11.186], [6.1, 5.106, 12.414], [9.563, 8.079, 9.681], [4.36, 6.491, 10.401], [7.348, 5.169, 9.338], [5.132, 10.328, 6.282], [8.437, 4.406, 13.037], [1.743, 5.409, 6.082], [5.978, 4.854, 8.523], [2.303, 5.038, 11.028], [0.517, 6.892, 7.888], [3.376, 1.662, 9.745], [5.39, 6.202, 13.374], [0.481, 6.482, 6.314], [0.49, 7.967, 5.529], [2.345, 2.781, 5.596], [3.814, 0.568, 5.736], [5.803, 8.711, 10.687], [1.599, 8.726, 9.577], [0.207, 3.932, 12.08], [2.765, 4.144, 6.451], [6.256, 7.944, 6.956], [7.666, 4.099, 10.496], [3.839, 6.006, 12.984], [8.501, 5.274, 8.193], [4.582, 1.133, 12.0], [6.557, 0.323, 5.619], [7.849, 10.387, 6.55], [6.644, 8.781, 12.083], [0.206, 8.899, 11.842], [1.267, 0.123, 5.424], [1.125, 2.893, 9.803], [5.297, 0.058, 7.907], [2.272, 2.344, 8.767], [1.971, 1.234, 7.637], [5.749, 4.013, 7.133], [7.004, 6.656, 6.338], [9.545, 7.891, 11.307], [9.978, 2.239, 25.141], [4.385, 0.435, 21.801], [7.104, 0.491, 21.845], [0.502, 5.843, 21.479], [1.863, 0.519, 21.89], [3.58, 3.988, 25.567], [2.138, 7.487, 24.046], [4.729, 5.736, 25.133], [9.504, 4.714, 15.954], [2.083, 5.794, 20.297], [4.507, 5.842, 19.823], [9.976, 5.738, 25.149], [5.978, 5.737, 23.548], [6.02, 0.486, 25.515], [3.141, 4.158, 20.017], [1.861, 3.894, 21.859], [8.829, 7.49, 25.576], [7.567, 5.76, 20.002], [8.832, 0.495, 25.575], [9.754, 9.36, 19.886], [8.83, 3.987, 25.571], [4.727, 9.234, 25.139], [0.464, 9.296, 21.513], [0.728, 9.232, 23.564], [0.355, 6.389, 16.648], [8.544, 3.912, 19.523], [9.896, 4.22, 21.123], [0.771, 3.99, 25.514], [7.15, 7.51, 21.835], [2.018, 9.378, 20.153], [7.167, 2.218, 19.817], [3.256, 9.235, 23.752], [9.797, 7.524, 21.722], [4.652, 3.824, 21.319], [3.261, 7.49, 20.349], [8.508, 2.24, 23.752], [0.772, 0.489, 25.514], [7.394, 7.489, 24.042], [7.087, 3.92, 21.898], [3.58, 7.487, 25.566], [9.979, 9.238, 25.151], [5.941, 5.684, 21.34], [8.507, 9.241, 23.764], [3.252, 5.737, 23.75], [8.523, 0.482, 20.138], [0.735, 2.238, 23.558], [2.746, 1.867, 16.422], [7.217, 9.262, 19.944], [0.726, 5.742, 23.562], [3.259, 2.236, 23.757], [6.021, 3.994, 25.514], [5.894, 2.236, 21.485], [3.581, 0.485, 25.57], [5.849, 9.178, 21.444], [3.55, 7.562, 15.799], [2.337, 2.032, 20.065], [1.814, 4.137, 18.312], [7.394, 0.49, 24.047], [1.892, 7.611, 21.932], [8.506, 5.74, 23.761], [6.02, 7.483, 25.51], [8.475, 7.644, 20.105], [7.391, 3.99, 24.042], [0.553, 2.291, 21.368], [4.727, 2.237, 25.146], [10.369, 6.702, 19.478], [5.981, 2.243, 23.563], [4.701, 7.443, 21.745], [0.77, 7.489, 25.524], [5.981, 9.233, 23.557], [2.142, 3.986, 24.041], [2.144, 0.486, 24.043], [2.287, 7.355, 18.362], [3.226, 0.354, 20.357], [3.356, 4.673, 15.83], [8.984, 1.179, 16.325], [8.393, 0.084, 15.185], [5.65, 5.855, 14.927], [2.294, 3.594, 16.691], [8.406, 0.674, 17.934], [8.034, 6.044, 15.99], [3.008, 0.09, 18.272], [9.765, 2.128, 19.79], [0.688, 9.227, 17.348], [1.968, 0.121, 16.814], [10.308, 5.53, 14.253], [6.866, 3.848, 18.047], [4.88, 1.45, 19.73], [4.656, 6.363, 16.516], [6.118, 7.776, 17.091], [0.297, 1.028, 16.342], [2.697, 9.905, 15.516], [4.411, 9.26, 19.967], [0.798, 3.639, 15.801], [5.726, 2.513, 18.254], [7.816, 7.865, 16.321], [9.488, 4.383, 17.947], [8.821, 7.841, 17.935], [8.605, 2.847, 15.761], [9.851, 0.56, 21.747], [5.838, 1.533, 16.888], [0.588, 7.486, 17.949]]}, "structure_after_r2SCAN": {"cell_angstrom": [10.5, 10.5, 31.0], "elements": "Si O O O O O O Si O Si O O Si O Si Si O O O O O O O Si O Si Si Si O Si O O Si O Si O O O Si Si O O O O O O Si Si O O O O O O Si Si O O O O O Si Si O O O O Si O Si O Si Hf O O Hf O O Hf Hf Hf O O Hf O O Hf O O O O O O Hf Hf O O Hf O O O O O O O O Hf O O Hf O O Hf Hf O O Hf O O O O O O Hf O Hf O O O Hf O O O Hf Hf Hf Hf O O O O O Hf Hf O Mo O Mo O O Mo O O O O O Mo O O O Te O O O O O Mo Te O O O O O Mo", "tags": "111010101010111010011001010101100011111010010110000111001101001101000001211112221112221121212212111211121112221221221211222121111212212121212222111111111111111111111111111111", "positions_angstrom": [[7.31, 4.092, 12.062], [2.553, 10.245, 11.488], [5.95, 7.879, 13.03], [4.388, 4.452, 6.309], [2.406, 7.555, 11.786], [7.135, 4.186, 6.242], [2.301, 2.365, 12.049], [8.097, 5.47, 6.618], [6.814, 2.591, 12.351], [2.338, 1.19, 6.054], [6.414, 1.326, 10.055], [5.652, 2.505, 7.687], [5.646, 7.395, 9.847], [7.061, 6.612, 10.027], [9.957, 5.162, 12.845], [0.326, 8.301, 8.679], [8.227, 8.424, 11.98], [5.387, 7.601, 8.287], [7.51, 8.94, 7.22], [6.776, 10.464, 12.383], [4.918, 3.513, 18.398], [2.685, 3.723, 8.022], [7.8, 0.941, 7.811], [1.573, 3.588, 11.262], [9.202, 10.196, 5.665], [6.177, 1.283, 11.667], [0.176, 9.542, 5.996], [3.317, 6.242, 11.624], [9.549, 5.746, 5.917], [3.183, 1.22, 11.32], [9.886, 6.438, 11.838], [5.148, 8.707, 6.025], [6.307, 1.23, 8.458], [0.181, 9.492, 7.611], [1.753, 8.889, 11.18], [6.209, 5.228, 12.347], [9.589, 8.083, 9.71], [4.426, 6.576, 10.493], [7.351, 5.188, 9.33], [5.132, 10.328, 6.282], [8.513, 4.459, 13.046], [1.743, 5.409, 6.082], [5.978, 4.854, 8.523], [2.541, 4.899, 11.156], [0.517, 6.892, 7.888], [3.367, 1.648, 9.752], [5.57, 6.326, 13.351], [0.481, 6.482, 6.314], [0.49, 7.967, 5.529], [2.345, 2.781, 5.596], [3.814, 0.568, 5.736], [5.9, 8.805, 10.605], [1.626, 8.679, 9.573], [0.289, 4.009, 12.089], [2.765, 4.144, 6.451], [6.256, 7.944, 6.956], [7.733, 4.143, 10.488], [3.991, 6.078, 13.098], [8.501, 5.274, 8.193], [4.616, 1.243, 12.01], [6.557, 0.323, 5.619], [7.849, 10.387, 6.55], [6.701, 8.898, 12.02], [0.272, 8.959, 11.837], [1.267, 0.123, 5.424], [1.151, 2.923, 9.817], [5.297, 0.058, 7.907], [2.272, 2.344, 8.767], [1.971, 1.234, 7.637], [5.749, 4.013, 7.133], [7.004, 6.656, 6.338], [9.598, 7.949, 11.338], [10.733, 2.324, 25.312], [5.146, 0.524, 21.989], [7.86, 0.573, 22.03], [1.251, 5.928, 21.643], [2.635, 0.599, 22.063], [4.335, 4.073, 25.738], [2.892, 7.571, 24.216], [5.483, 5.821, 25.304], [10.139, 4.688, 16.154], [2.834, 5.877, 20.472], [5.262, 5.931, 19.971], [10.731, 5.823, 25.32], [6.733, 5.822, 23.719], [6.775, 0.571, 25.686], [3.897, 4.249, 20.162], [2.622, 3.98, 22.031], [9.583, 7.574, 25.747], [8.308, 5.844, 20.166], [9.586, 0.58, 25.746], [10.505, 9.433, 20.055], [9.584, 4.072, 25.742], [5.482, 9.318, 25.31], [1.213, 9.362, 21.682], [1.482, 9.316, 23.735], [0.982, 6.489, 16.746], [9.285, 3.97, 19.72], [10.652, 4.302, 21.317], [1.526, 4.075, 25.684], [7.904, 7.591, 22.002], [2.772, 9.472, 20.325], [7.913, 2.276, 20.01], [4.01, 9.32, 23.922], [10.543, 7.602, 21.886], [5.415, 3.908, 21.463], [4.011, 7.574, 20.498], [9.262, 2.324, 23.922], [1.526, 0.573, 25.685], [8.148, 7.573, 24.213], [7.844, 4.001, 22.067], [4.334, 7.571, 25.737], [10.733, 9.322, 25.322], [6.695, 5.764, 21.496], [9.261, 9.325, 23.935], [4.007, 5.822, 23.921], [9.283, 0.558, 20.336], [1.489, 2.322, 23.729], [3.416, 1.977, 16.608], [7.961, 9.344, 20.126], [1.481, 5.826, 23.733], [4.013, 2.32, 23.928], [6.776, 4.078, 25.685], [6.636, 2.31, 21.662], [4.335, 0.569, 25.741], [6.594, 9.26, 21.614], [4.211, 7.6, 16.19], [3.089, 2.116, 20.246], [2.549, 4.235, 18.486], [8.149, 0.574, 24.218], [2.644, 7.695, 22.094], [9.26, 5.824, 23.932], [6.774, 7.568, 25.681], [9.219, 7.722, 20.257], [8.146, 4.074, 24.213], [1.317, 2.381, 21.546], [5.481, 2.321, 25.317], [11.081, 6.767, 19.622], [6.735, 2.328, 23.734], [5.451, 7.517, 21.898], [1.525, 7.574, 25.694], [6.736, 9.317, 23.728], [2.897, 4.071, 24.212], [2.898, 0.57, 24.214], [2.96, 7.381, 18.535], [3.97, 0.444, 20.551], [4.169, 4.747, 16.064], [9.722, 1.173, 16.515], [9.067, -0.002, 15.483], [6.163, 6.038, 14.833], [3.017, 3.725, 16.85], [9.196, 0.781, 18.162], [8.595, 5.956, 16.412], [3.74, 0.184, 18.458], [10.516, 2.208, 20.002], [1.45, 9.301, 17.491], [2.734, 0.194, 16.986], [10.468, 5.487, 14.32], [7.631, 3.885, 18.244], [5.628, 1.52, 19.908], [5.549, 6.508, 16.596], [6.926, 8.087, 16.76], [1.029, 1.071, 16.473], [3.532, 9.991, 15.719], [5.156, 9.352, 20.154], [1.54, 3.86, 15.917], [6.463, 2.568, 18.437], [8.716, 7.811, 16.328], [10.257, 4.379, 18.152], [9.518, 7.965, 18.051], [9.31, 2.824, 15.917], [10.62, 0.628, 21.931], [6.586, 1.595, 17.072], [1.286, 7.55, 18.079]]}, "run_times": ["melt and quench of 2 cells with the learned potential PET-MAD, 64 runs (174 atoms): 2,649 to 7,517 s each on 4 vCPUs (AMD EPYC, Intel Xeon).", "r²SCAN relaxation, 128 runs (174 atoms): 119 to 996 s each on 16 vCPUs (AMD EPYC, Intel Xeon).", "HSE06 single point, 4 runs (174 atoms): 611 to 1,104 s each on 16 vCPUs (AMD EPYC, Intel Xeon)."]}